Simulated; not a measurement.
{"formula": "ZrWMo14", "space_group": "Cmmm", "property": "electric field gradients and quadrupole couplings", "method": {"name": "r²SCAN", "program": "dft", "known_error": "In our tests on 74 crystals, 83 quadrupole couplings of various elements lay typically 10% from the measured ones, and within 25% four times in five, though small ones can be far off."}, "notes": ["The gradients are for atoms at rest. Vzz is the tensor's principal value of largest size. A coupling is the size of eQVzz/h, for the isotope's tabulated quadrupole moment Q (Stone, IAEA, INDC(NDS)-0833, 2021). A site's number counts its element's sites in the structure's order.", "Spin–orbit coupling is left out, which can move the gradients at and beside W. In our tests it moved some heavy elements' by next to nothing, and Bi's in Bi₂Se₃ by over half.", "We haven't compared a gradient at W with measurement, so the known error doesn't cover it."], "caution": "Some of these results are doubtful; see the notes after them.", "values": {"sites": {"Zr": {"Vzz_1e21_V_per_m2": null}, "W": {"Vzz_1e21_V_per_m2": -5.25, "asymmetry": 0.02}, "Mo1": {"Vzz_1e21_V_per_m2": 0.62, "asymmetry": 0.55, "Vzz_axis": "along b", "isotope": "95Mo", "quadrupole_coupling_size_MHz": 0.329, "highest_NQR_line_MHz": 0.094}, "Mo2": {"Vzz_1e21_V_per_m2": 0.57, "asymmetry": 0.74, "Vzz_axis": "along a", "isotope": "95Mo", "quadrupole_coupling_size_MHz": 0.303, "highest_NQR_line_MHz": 0.084}, "Mo3": {"Vzz_1e21_V_per_m2": 5.2, "asymmetry": 0.59, "Vzz_axis": "towards a neighbouring Zr", "isotope": "95Mo", "quadrupole_coupling_size_MHz": 2.77, "highest_NQR_line_MHz": 0.784}, "Mo4": {"Vzz_1e21_V_per_m2": 0.76, "asymmetry": 0.69, "Vzz_axis": "at 58° to its shortest bond (to Mo)", "isotope": "95Mo", "quadrupole_coupling_size_MHz": 0.405, "highest_NQR_line_MHz": 0.113}, "Mo5": {"Vzz_1e21_V_per_m2": -0.85, "asymmetry": 0.26, "Vzz_axis": "at 52° to its shortest bond (to Mo)", "isotope": "95Mo", "quadrupole_coupling_size_MHz": 0.453, "highest_NQR_line_MHz": 0.134}, "Mo6": {"Vzz_1e21_V_per_m2": 2.96, "asymmetry": 0.31, "Vzz_axis": "along its bonds to Mo and Zr", "isotope": "95Mo", "quadrupole_coupling_size_MHz": 1.57, "highest_NQR_line_MHz": 0.464}}}, "structure": {"cell": {"a": 6.34, "b": 8.972, "c": 8.969}, "sites": [["Zr", "2a", 0, 0, 0], ["W", "2b", 0.5, 0, 0], ["Mo", "2c", 0.5, 0, 0.5], ["Mo", "2d", 0, 0, 0.5], ["Mo", "4e", 0.25, 0.25, 0], ["Mo", "4f", 0.25, 0.25, 0.5], ["Mo", "8n", 0, 0.2509, 0.2521], ["Mo", "8o", 0.2529, 0, 0.2558]], "relaxed_in": "r²SCAN", "starting_structure": "a calculated one from the Alexandria database"}, "ground_state": {"method": "r²SCAN", "program": "dft", "energy_above_hull_meV_per_atom": 19, "magnetic_order": "none"}, "notes_on_the_results": {"notes": ["In 10²¹ V/m², Vzz comes out as +0.68 (asymmetry 0.27) at Zr. That isn't given as a value, since it changes much with the k-points.", "At Mo1, a coarser mesh of k-points changes the gradient by 22%.", "At Mo4, a coarser mesh of k-points changes the gradient by 10%.", "At Mo5, a coarser mesh of k-points changes the gradient by 21%.", "At Mo6, a coarser mesh of k-points changes the gradient by 9%.", "By Löwdin's projections, Mo3's d orbitals hold 5.31 electrons, and dxy + dx²−y² − (dxz + dyz)/2 − dz² is −0.16, with z along the axis of Vzz; Mo5's d orbitals hold 5.22 electrons, and dxy + dx²−y² − (dxz + dyz)/2 − dz² is −0.02, with z along the axis of Vzz; Mo6's d orbitals hold 5.27 electrons, and dxy + dx²−y² − (dxz + dyz)/2 − dz² is −0.07, with z along the axis of Vzz. These counts move charge from anions to cations, so they compare only between sites with like neighbours, and to about 0.03 electron. A positive imbalance makes Vzz more positive, but uneven p orbitals, which aren't counted, often outweigh it.", "At W, a coarser mesh of k-points may change the gradient by up to a quarter, or by 0.04 × 10²¹ V/m² where it is small."]}, "run_times": {"this_property": ["r²SCAN single point with electric field gradients, 2 runs (16 atoms): 16 s (360 k-points) and 21 s (768 k-points) on 16 vCPUs (AMD EPYC).", "r²SCAN single point (16 atoms, 864 k-points): 36 s on 16 vCPUs (AMD EPYC).", "Together these used 19 vCPU-minutes."]}}